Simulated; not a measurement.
{"formula": "CdS2O6F2", "space_group": "P-3", "property": "one free layer's structure and bands, and the energy to peel it off the crystal", "method": {"name": "r²SCAN+rVV10, with HSE06 for the gap that is marked so", "program": "dft", "known_error": "In our tests its exfoliation energies lay within the wide scatter of measurements for three crystals and 35% under the one measurement for a fourth, the gaps of 11 monolayers were on average a fifth narrower than tunnelling spectra give on a substrate (which itself narrows them), and the ionisation energies of three dichalcogenides were within 0.15 eV of the usual values on a substrate, so that with the narrow gaps their affinities came out 0.4 to 0.6 eV too large, while wide-gap BN's ionisation energy was 1.5 eV too small. Those tests were all without HSE06."}, "notes": ["The layer's values leave out spin–orbit coupling.", "The shortest contact between the crystal's layers is F–F.", "The layer was relaxed with about 14 Å of vacuum between its images, keeping its symmetry, and wasn't tested for distortions or unstable vibrations. Its cell is converged to about 0.3% by its stress, with any steps made between relaxations in fixed cells.", "The space group and the ground state are the bulk crystal's, as are the sizes of the errors in the later notes, though their warnings about the method hold for the layer too.", "The remaining notes are on the crystal's structure and ground state.", "The gap in r²SCAN+rVV10 is typically 20 to 30% too narrow, by our tests."], "caution": "Some of these results are doubtful; see the notes after them.", "values": {"exfoliation_energy_meV_per_Å2": 11.3, "exfoliation_energy_meV_per_atom": 23, "layer_band_gap_eV": 5.46, "layer_gap_is_direct": false, "layer_least_direct_gap_eV": 6.26, "layer_valence_top_at": "M", "layer_conduction_bottom_at": "Γ", "layer_band_gap_hse06_eV": 6.72, "layer_ionisation_energy_eV": 8.33, "layer_electron_affinity_eV": 2.87, "layer_magnetic_order": "none", "layer_thickness_between_outermost_nuclei_Å": 6.46, "layer_strain_when_freed_percent": -0.3, "layer_spacing_in_the_crystal_Å": 6.89, "shortest_contact_between_layers_Å": 2.99}, "structure": {"free_layer": {"layer_group_in_its_standard_setting": "p-3", "cell": {"a": 5.114, "b": 5.114, "gamma": 120.0}, "columns": ["element", "x", "y", "height_Å"], "atoms": [["Cd", 0.0, 0.0, 0.0], ["S", 0.3333, 0.6667, -1.676], ["S", 0.6667, 0.3333, 1.676], ["O", 0.0632, 0.3867, -1.333], ["O", 0.3234, 0.9368, -1.333], ["O", 0.6133, 0.6766, -1.333], ["O", 0.3867, 0.3234, 1.333], ["O", 0.6766, 0.0632, 1.333], ["O", 0.9368, 0.6133, 1.333], ["F", 0.3333, 0.6667, -3.232], ["F", 0.6667, 0.3333, 3.232]], "relaxed_in": "r²SCAN+rVV10"}, "bulk_crystal": {"cell": {"a": 5.129, "c": 6.888}, "sites": [["Cd", "1a", 0, 0, 0], ["S", "2d", "1/3", "2/3", 0.2423], ["O", "6g", 0.0651, 0.3865, 0.1927], ["F", "2d", "1/3", "2/3", 0.4685]], "relaxed_in": "r²SCAN+rVV10", "starting_structure": "a calculated one from the Alexandria database"}}, "ground_state": {"method": "r²SCAN+rVV10", "program": "dft", "energy_above_hull_meV_per_atom": 0, "magnetic_order": "none"}, "notes_on_the_results": {"notes": ["Where the edges lie is less sure than the gap, since other valleys may come close.", "In HSE06, by the DFT code, at the same positions and without spin–orbit coupling, the layer's gap is 6.72 eV, indirect by 0.82 eV. The crystal's gap in HSE06 is 6.56 eV."]}, "run_times": {"this_property": ["r²SCAN+rVV10 single point, 6 runs (11 atoms): from 6 s to 14 s (both of those: 100 k-points) on 4 vCPUs, summing to 61 s.", "r²SCAN+rVV10 relaxation in a fixed cell, 3 runs (11 atoms, 25 k-points, cell with vacuum): from 4 s to 7 s (both of those: 6 steps) on 16 vCPUs, summing to 18 s.", "r²SCAN+rVV10 single point with band energies, 2 runs (11 atoms, 25 k-points, cell with vacuum): 8 s (bands at 25 k-points) and 15 s (bands at 66 k-points) on 16 vCPUs.", "HSE06 single point with band energies (11 atoms, 16 k-points, bands at 2 k-points, cell with vacuum): 13 s on 16 vCPUs (AMD EPYC).", "HSE06 single point with band energies (11 atoms, 36 k-points, bands at 2 k-points): 9 s on 16 vCPUs (AMD EPYC 9R45).", "Together these used 21 vCPU-minutes."]}}